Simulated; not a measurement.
{"material": "amorphous ZrO₂", "defect": "interstitial Ag", "method": "These results are calculated by density functional theory, in the hybrid HSE06 unless a key names another functional. The film is modelled by 6 periodic cells, with no surface, which were chosen from 12 for a low energy and a wide gap. First the learned potential PET-MAD-S 1.6 quenched them from the melt at about 70 K/ps, with springs to keep hot anions from pairing. r²SCAN then aged each by keeping whichever of over 100 local disturbances lowered it, and r²SCAN+rVV10 relaxed it to zero stress. Plain r²SCAN then relaxed its atoms once more. Each site is a random hollow of a cell. The film only relaxes about the defect, and isn't melted or annealed with it, so an impurity that was there during growth may be bonded otherwise. The search can move the defect by a bond or more, and to another place at each charge. Our plane-wave PAW DFT code relaxed each charge at fixed volume and spin, first in r²SCAN (500 eV) from distorted starts and from the neighbouring charges' structures, and then in HSE06 (450 eV) from the best of those, and at some sites also from the bond that two holes make in the cell with nothing added, at Γ. Spin–orbit coupling and zero-point motion are left out. Charged cells have Kumagai and Oba's correction, and vertical levels that of Gake et al., both in our own code, with the film's dielectric constants from perturbation theory in r²SCAN, at Γ in one to three of its cells. A carrier that is trapped away from the defect gets a point charge of its own, even in a neutral cell. Where such a neutral has one pair and no spin, the defect's point charge is shifted by the dipole of the ions' moves. With a distant carrier the correction is rough, and can be off by more than the error stated below.", "known_error": "In our tests, mostly on vacancies, H and main-group guests in oxides and nitrides, a site's thermodynamic level in HSE06 moved by 0.05 eV in VASP at the same structures (root mean square), by 0.2 in a cell four times as large, and by 0.2 with 60% more starts, which moved a mean of six sites by 0.1. Most hardly moved, and a few by 1 eV or more. Those starts moved HSE06's vertical levels by 0.4 eV, and formation energies in both HSE06 and r²SCAN by 0.2, apart from two sites in Si₃N₄. Where we compared them, HSE06's gaps of such cells lay from about 1.5 eV under measured ones (SiO₂ and AlN) to about 1 over (Nb₂O₅), so whether a level near an edge is in a real film's gap isn't settled.", "check_against_measurements": "In HSE06, eleven vertical levels in amorphous oxides were 0.9 eV from measured absorption, photoemission and detrapping energies (root mean square), which misses our bar of 0.6, though an absorption also has the attraction that these leave out. The error in a change was 1.2 eV, against 2.1 for predicting none. HSE06's thermodynamic levels in two silicate glasses failed against redox potentials in melts: under 80% of pairs were in order, and changes were worse than predicting none. A melt compensates each charge and these cells don't, and the errors follow the defect's charge, by about 1 eV for each unit.", "definitions": "A level is the Fermi level at which two relaxed charges are equal in energy, whatever barrier lies between them. A vertical level keeps the atoms of its first charge, and has no attraction between electron and hole. Each method's edges are its own highest filled and lowest empty levels of the same cell with nothing added. They can be tail states, and they and the film's own traps can lie on the miscoordinated atoms that a fast quench leaves. U is the level at which a charge gains an electron less that at which it loses one. It is given only at sites where every carrier is on or beside the defect, and the spin on the Ag changes in both steps with no bond between anions made or broken, so its mean needn't be the difference of the mean levels. A carrier counts as spread if under about half of it lies in a sphere of 15 atoms' volume. So small a cell can't hold a shallow, hydrogen-like state. A state with no unpaired electron is spin-restricted. Each method has its own state of each charge, which is the lowest that it found before any correction, except that one with a spread carrier has to be 0.7 eV lower to count, and one with a carrier trapped elsewhere 0.5 eV. Charges that weren't tried can be lower, as the film itself can trap further carriers. A bond is any contact within 0.45 Å of the covalent radii's sum that no third atom bridges at over 80°. But two cations, or two anions, that have two N or O neighbours in common count as bonded only if they share a filled orbital near the gap. Formation energies have the Fermi level at the method's own valence edge, and exchange atoms with fcc Ag. They leave out what the glass itself gained, where undoing the defect shows a gain. If the Ag held all the change, its formal valence would be the charge. An atom's spin or share is that in its Voronoi cell. Where a state lists contacts between the film's cations, two that have an N or O neighbour in common appear only if they share a filled orbital near the gap. A real bond can be missing from that list.", "charges_tried": ["+3", "+2", "+1", "0", "−1"], "site": "5 of 6", "place_angstrom": [4.96, 0.5, 10.77], "the_host_cells_atoms_by_number_of_bonds_in_r2scan": {"O": {"2": 2, "3": 42, "4": 27, "5": 1}, "Zr": {"5": 1, "6": 13, "7": 16, "8": 6}}, "structure_before_relaxing_made_from_the_r2scan_host": {"lattice_angstrom": [[11.204, 0.225, 0.148], [0.222, 10.818, -0.21], [0.147, -0.21, 11.094]], "positions_angstrom": {"O1": [10.89, 10.2, 6.5], "O2": [0.36, 4.47, 8.98], "O3": [2.7, 1.7, 4.26], "O4": [1.97, 10.28, 7.81], "O5": [10.08, 2.82, 10.54], "O6": [5.48, 2.83, 4.78], "O7": [5.04, 0.45, 3.21], "O8": [6.17, 8.89, 4.09], "O9": [1.92, 9.09, 10.5], "O10": [4.14, 3.15, 9.76], "O11": [0.84, 1.11, 2.37], "O12": [7.77, 1.85, 2.73], "O13": [2.63, 1.55, 0.39], "O14": [1.19, 3.8, 0.32], "O15": [4.67, 7.08, 9.78], "O16": [3.24, 2.9, 6.46], "O17": [1.28, 7.68, 4.29], "O18": [2.52, 5.21, 7.84], "O19": [7.47, 0.06, 6.06], "O20": [2.7, 5.44, 1.47], "O21": [10.28, 1.81, 4.56], "O22": [6.87, 7.38, 0.7], "O23": [0.3, 4.13, 6.04], "O24": [10.19, 2.56, 7.76], "O25": [10.8, 9.93, 1.43], "O26": [4.38, 7.54, 1.71], "O27": [7.12, 6.85, 3.22], "O28": [11.03, 7.25, 10.78], "O29": [4.79, 0.23, 5.97], "O30": [9.69, 4.94, 4.52], "O31": [9.7, 10.87, 9.05], "O32": [9.7, 5.46, 0.85], "O33": [10.07, 2.91, 2.05], "O34": [9.14, 7.84, 1.9], "O35": [2.51, 10.11, 5.38], "O36": [2.15, 5.13, 4.26], "O37": [9.0, 8.88, 10.55], "O38": [9.23, 0.97, 0.76], "O39": [6.36, 2.26, 7.9], "O40": [8.51, 8.19, 6.68], "O41": [6.8, 10.05, 9.03], "O42": [8.43, 10.26, 3.4], "O43": [9.81, 7.74, 4.38], "O44": [4.18, 0.34, 8.48], "O45": [7.2, 5.64, 5.64], "O46": [0.42, 6.78, 6.59], "O47": [3.89, 7.79, 4.62], "O48": [4.35, 9.53, 10.66], "O49": [1.83, 1.82, 8.64], "O50": [10.95, 10.18, 3.94], "O51": [1.6, 7.66, 1.62], "O52": [2.91, 10.03, 2.82], "O53": [8.48, 4.42, 7.31], "O54": [7.82, 2.66, 5.45], "O55": [4.72, 5.53, 3.45], "O56": [4.66, 5.13, 5.95], "O57": [5.74, 7.42, 6.9], "O58": [7.32, 7.23, 9.29], "O59": [0.99, 1.46, 6.32], "O60": [2.79, 7.69, 7.61], "O61": [0.53, 0.34, 10.2], "O62": [7.14, 1.96, 10.75], "O63": [0.31, 8.46, 8.47], "O64": [6.81, 9.99, 0.74], "O65": [9.6, 6.25, 8.82], "O66": [7.54, 4.67, 2.09], "O67": [2.15, 6.25, 10.26], "O68": [5.98, 4.94, 8.21], "O69": [3.77, 3.03, 2.38], "O70": [11.19, 6.23, 2.79], "O71": [7.97, 4.44, 10.28], "O72": [5.27, 4.54, 0.44], "Zr73": [6.42, 3.89, 6.37], "Zr74": [3.07, 7.94, 0.08], "Zr75": [6.74, 1.24, 4.27], "Zr76": [5.82, 5.89, 1.76], "Zr77": [6.13, 8.51, 10.31], "Zr78": [9.62, 4.12, 9.04], "Zr79": [8.42, 3.24, 0.89], "Zr80": [3.2, 1.03, 2.34], "Zr81": [0.26, 2.06, 0.53], "Zr82": [7.96, 0.06, 10.62], "Zr83": [11.11, 0.8, 8.26], "Zr84": [11.08, 8.49, 2.81], "Zr85": [0.84, 6.49, 8.65], "Zr86": [8.92, 6.85, 10.73], "Zr87": [10.99, 9.47, 10.43], "Zr88": [6.07, 3.49, 9.68], "Zr89": [9.68, 0.8, 2.75], "Zr90": [4.27, 6.28, 7.85], "Zr91": [3.67, 3.69, 4.51], "Zr92": [6.09, 0.3, 7.6], "Zr93": [0.67, 5.75, 0.69], "Zr94": [7.34, 8.83, 2.36], "Zr95": [0.93, 0.61, 4.47], "Zr96": [1.55, 3.49, 7.53], "Zr97": [9.26, 9.5, 5.44], "Zr98": [7.84, 6.55, 7.5], "Zr99": [3.29, 3.73, 0.51], "Zr100": [2.96, 0.88, 6.88], "Zr101": [2.69, -0.08, 9.9], "Zr102": [9.7, 3.31, 5.79], "Zr103": [1.42, 8.63, 6.53], "Zr104": [9.01, 5.92, 2.86], "Zr105": [5.75, 6.85, 4.9], "Zr106": [2.85, 6.77, 3.14], "Zr107": [4.32, 9.78, 4.24], "Zr108": [0.25, 5.83, 4.84], "Ag109": [4.96, 0.5, 10.77]}}, "gap_in_hse06_ev": 5.26, "gap_in_r2scan_ev": 4.09, "levels": [{"charges": "+3/+2", "above_valence_edge_in_hse06_ev": 1.33, "below_conduction_edge_in_hse06_ev": 3.93, "above_valence_edge_in_r2scan_ev": 0.07, "notes_on_hse06": ["Here a carrier lies mainly on the film's atoms beyond the defect's first neighbours at charge +3, in a trap that the film has anyway or that the defect made."]}, {"charges": "+2/+1", "above_valence_edge_in_hse06_ev": 0.96, "below_conduction_edge_in_hse06_ev": 4.3, "above_valence_edge_in_r2scan_ev": 0.37}, {"charges": "+1/0", "above_valence_edge_in_hse06_ev": 4.02, "below_conduction_edge_in_hse06_ev": 1.24, "above_valence_edge_in_r2scan_ev": 3.13}, {"charges": "0/−1", "above_valence_edge_in_hse06_ev": 3.88, "below_conduction_edge_in_hse06_ev": 1.38, "above_valence_edge_in_r2scan_ev": 2.99}, {"charges": "+3/+1", "above_valence_edge_in_hse06_ev": 1.15, "below_conduction_edge_in_hse06_ev": 4.11, "above_valence_edge_in_r2scan_ev": 0.22, "notes_on_hse06": ["Here a carrier lies mainly on the film's atoms beyond the defect's first neighbours at charge +3, in a trap that the film has anyway or that the defect made."]}, {"charges": "+1/−1", "above_valence_edge_in_hse06_ev": 3.95, "below_conduction_edge_in_hse06_ev": 1.31, "above_valence_edge_in_r2scan_ev": 3.06}], "vertical_levels": [{"from_charge": "+2", "to_charge": "+3", "above_valence_edge_in_hse06_ev": -0.42, "below_conduction_edge_in_hse06_ev": 5.68, "notes_on_hse06": ["Here it lies within the valence band."]}, {"from_charge": "+2", "to_charge": "+1", "above_valence_edge_in_hse06_ev": 2.32, "below_conduction_edge_in_hse06_ev": 2.94}, {"from_charge": "+1", "to_charge": "+2", "above_valence_edge_in_hse06_ev": -0.11, "below_conduction_edge_in_hse06_ev": 5.37, "notes_on_hse06": ["Here it lies within the valence band."]}, {"from_charge": "0", "to_charge": "+1", "above_valence_edge_in_hse06_ev": 2.76, "below_conduction_edge_in_hse06_ev": 2.5}, {"from_charge": "0", "to_charge": "−1", "above_valence_edge_in_hse06_ev": 4.77, "below_conduction_edge_in_hse06_ev": 0.49}, {"from_charge": "−1", "to_charge": "0", "above_valence_edge_in_hse06_ev": 2.95, "below_conduction_edge_in_hse06_ev": 2.31}], "u_by_charge_in_hse06_ev": {"+1": 3.06, "0": -0.14}, "states_in_hse06": [{"charge": "+3", "unpaired_electrons": 0, "carriers": "some trapped elsewhere in the film", "lowest_of_the_charges_tried_at_fermi_levels": "below 1.15 eV", "formation_energy_in_r2scan_ev": -1.32, "correction_included_in_hse06_ev": 1.4, "bonds_of_the_added_Ag": "O at 2.22, O at 2.25, O at 2.44, O at 2.56 Å", "new_bonds_between_anions": ["O9–O63 at 1.43 Å"], "trapped_pairs": [{"what": "two holes, in a new bond", "mainly_on": [{"atom": "O9", "from_the_added_atom_angstrom": 6.0, "bonds": "O at 1.44, Zr at 2.26, Zr at 2.27, Zr at 2.32 Å"}, {"atom": "O63", "from_the_added_atom_angstrom": 7.3, "bonds": "O at 1.44, Zr at 2.19, Zr at 2.21, Zr at 2.53 Å"}]}], "other_minima": [{"uncorrected_energy_over_this_in_hse06_ev": 0.53, "unpaired_electrons": 2}, {"uncorrected_energy_over_this_in_hse06_ev": 0.61, "unpaired_electrons": 0, "carriers": "on or beside the defect"}], "unpaired_electrons_tried_in_either_method": [0, 2], "starts": {"HSE06": 3, "r²SCAN": 21}, "largest_force_ev_per_angstrom": 0.03, "relaxed_positions_of_atoms_that_moved_over_0.15_angstrom": {"O9": [1.83, 8.82, 9.86], "O18": [2.4, 5.32, 7.82], "O23": [0.22, 4.24, 6.21], "O26": [4.37, 7.44, 1.58], "O38": [9.23, 0.77, 0.75], "O46": [0.41, 6.97, 6.71], "O48": [4.11, 9.42, 10.64], "O52": [3.01, 10.0, 2.71], "O60": [3.12, 7.83, 7.29], "O63": [0.86, 8.5, 8.85], "O67": [2.01, 6.18, 10.24], "Zr74": [3.04, 7.76, 0.04], "Zr80": [3.02, 1.05, 2.34], "Zr85": [0.63, 6.3, 8.66], "Zr87": [10.85, 9.52, 10.64], "Zr103": [1.61, 8.65, 6.43], "Ag109": [5.88, 1.46, 12.51]}}, {"charge": "+2", "unpaired_electrons": 1, "carriers": "on or beside the defect", "formation_energy_in_r2scan_ev": -1.25, "correction_included_in_hse06_ev": 0.84, "bonds_of_the_added_Ag": "O at 2.08, O at 2.16, O at 2.21, O at 2.31, O at 2.49 Å", "atoms_with_most_spin": [{"atom": "Ag109", "spin": 0.45}, {"atom": "O7", "spin": 0.19, "from_the_added_atom_angstrom": 2.1, "bonds": "Ag at 2.08, Zr at 2.18, Zr at 2.21, Zr at 2.40 Å"}, {"atom": "O64", "spin": 0.14, "from_the_added_atom_angstrom": 2.2, "bonds": "Zr at 2.14, Ag at 2.21, Zr at 2.24, Zr at 2.27 Å"}], "other_minima": [{"uncorrected_energy_over_this_in_hse06_ev": 0.14, "unpaired_electrons": 1}, {"uncorrected_energy_over_this_in_hse06_ev": 2.52, "unpaired_electrons": 1, "carriers": "some trapped elsewhere in the film"}], "unpaired_electrons_tried_in_either_method": [1], "starts": {"HSE06": 3, "r²SCAN": 15}, "largest_force_ev_per_angstrom": 0.01, "relaxed_positions_of_atoms_that_moved_over_0.15_angstrom": {"O3": [2.57, 1.84, 4.15], "O13": [2.45, 1.53, 0.37], "O20": [2.62, 5.29, 1.59], "O52": [3.04, 9.96, 2.71], "O62": [7.01, 1.9, 10.91], "O69": [4.08, 2.74, 2.07], "O72": [5.19, 4.67, 0.34], "Zr75": [6.79, 1.26, 4.43], "Zr80": [2.92, 1.02, 2.33], "Zr82": [8.06, 0.03, 10.51], "Ag109": [5.89, 1.05, 12.56]}}, {"charge": "+1", "unpaired_electrons": 0, "carriers": "on or beside the defect", "lowest_of_the_charges_tried_at_fermi_levels": "above 1.15 eV and below 3.95 eV", "formation_energy_in_r2scan_ev": -0.89, "correction_included_in_hse06_ev": 0.35, "bonds_of_the_added_Ag": "O at 2.22, O at 2.25, O at 2.48 Å", "unpaired_electrons_tried_in_either_method": [0, 2], "starts": {"HSE06": 1, "r²SCAN": 14}, "largest_force_ev_per_angstrom": 0.024, "relaxed_positions_of_atoms_that_moved_over_0.15_angstrom": {"Zr80": [2.98, 1.02, 2.41], "Zr95": [0.82, 0.61, 4.58], "Ag109": [5.89, 1.33, 12.51]}}, {"charge": "0", "unpaired_electrons": 1, "carriers": "on or beside the defect", "formation_energy_in_r2scan_ev": 2.25, "bonds_of_the_added_Ag": "O at 2.29, O at 2.43, O at 2.54, Zr at 2.79, Zr at 3.22 Å", "atoms_with_most_spin": [{"atom": "Ag109", "spin": 0.34}, {"atom": "Zr80", "spin": 0.17, "from_the_added_atom_angstrom": 2.8, "bonds": "O at 1.99, O at 2.08, O at 2.10, O at 2.14, O at 2.25, O at 2.28, Ag at 2.79 Å"}], "unpaired_electrons_tried_in_either_method": [1], "starts": {"HSE06": 1, "r²SCAN": 15}, "largest_force_ev_per_angstrom": 0.03, "relaxed_positions_of_atoms_that_moved_over_0.15_angstrom": {"O10": [4.09, 3.31, 9.74], "O13": [2.44, 1.56, 0.4], "O60": [2.96, 7.77, 7.45], "O69": [3.56, 3.08, 2.52], "Zr80": [3.06, 1.06, 2.39], "Ag109": [5.56, 1.07, 12.01]}}, {"charge": "−1", "unpaired_electrons": 0, "carriers": "on or beside the defect", "lowest_of_the_charges_tried_at_fermi_levels": "above 3.95 eV", "formation_energy_in_r2scan_ev": 5.24, "correction_included_in_hse06_ev": -0.19, "bonds_of_the_added_Ag": "O at 2.30, Zr at 2.73, Zr at 3.02 Å", "unpaired_electrons_tried_in_either_method": [0], "starts": {"HSE06": 1, "r²SCAN": 13}, "largest_force_ev_per_angstrom": 0.016, "relaxed_positions_of_atoms_that_moved_over_0.15_angstrom": {"O3": [2.74, 1.6, 4.39], "O10": [4.05, 3.49, 9.66], "O13": [2.35, 1.55, 0.39], "O60": [2.99, 7.77, 7.41], "O62": [7.31, 1.96, 10.61], "O69": [3.45, 3.13, 2.55], "Zr85": [0.69, 6.42, 8.65], "Ag109": [5.48, 1.21, 11.78]}}]}